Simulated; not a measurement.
{"material": "amorphous Mo₆₅Ni₃₅", "nominal_atomic_percent": {"Mo": 65.0, "Ni": 35.0}, "how_its_cells_were_made": "The learned potential PET-MAD-S 1.6 cooled 6 melts of about 100 atoms (starting temperature 1800 to 2100 K) at 14 to 47 K/ps, with its pressure corrected to DFT's, to 45% of their starting temperature, and then to 300 K in a few ps. VASP, in r²SCAN at one k-point, without spin, then relaxed each glass's atoms and volume at 0 K. So fast a quench leaves more disorder than a real glass has, and the composition may really crystallise or unmix.", "cell": "Number 2 of 6. One cell's values scatter about the glass's.", "atoms_in_the_cell": {"Mo": 65, "Ni": 35}, "structure": {"method": "A learned potential's quench, relaxed in r²SCAN by VASP.", "cubic_cell_side_angstrom": 11.199, "positions_angstrom": {"Mo": [[2.4, 7.44, 0.02], [4.08, 11.14, 7.41], [9.05, 4.39, 1.51], [5.66, 1.28, 2.43], [4.71, 8.05, 1.17], [7.56, 4.99, 3.46], [3.32, 1.6, 3.61], [3.21, 5.66, 5.76], [9.04, 9.29, 6.19], [8.56, 0.94, 7.8], [0.01, 6.83, 1.01], [2.54, 9.94, 0.34], [4.5, 8.5, 6.65], [6.62, 10.18, 7.19], [9.93, 0.37, 3.37], [9.11, 6.7, 10.49], [10.74, 8.37, 3.25], [9.43, 4.13, 8.21], [2.75, 10.56, 5.02], [10.28, 9.51, 0.95], [10.39, 4.12, 10.72], [1.99, 7.83, 5.46], [7.21, 6.0, 8.91], [10.81, 1.69, 9.28], [6.73, 6.38, 0.55], [2.5, 7.23, 8.25], [2.81, 6.03, 2.52], [0.16, 6.38, 9.31], [6.35, 8.42, 9.47], [5.13, 11.11, 4.86], [7.96, 0.41, 1.21], [0.68, 4.48, 1.88], [6.15, 2.88, 4.54], [0.58, 8.88, 9.91], [6.29, 3.79, 1.58], [11.12, 2.73, 6.7], [2.21, 2.02, 8.78], [10.83, 10.54, 8.08], [7.51, 9.03, 0.52], [3.1, 1.15, 0.94], [8.79, 8.89, 8.83], [1.98, 4.98, 10.84], [4.66, 2.42, 8.39], [2.02, 8.45, 2.74], [7.62, 0.3, 4.65], [8.46, 9.4, 3.13], [8.61, 2.59, 5.54], [0.82, 5.49, 6.77], [4.4, 8.32, 3.94], [5.92, 2.12, 10.9], [10.19, 1.76, 1.1], [1.12, 10.85, 2.47], [10.02, 4.74, 5.42], [3.16, 2.41, 6.09], [3.23, 4.73, 8.37], [7.12, 3.15, 8.31], [8.34, 7.09, 4.79], [3.37, 3.55, 1.83], [6.7, 0.14, 9.54], [5.34, 10.53, 0.44], [7.47, 5.03, 6.36], [3.89, 9.26, 9.37], [0.34, 9.82, 5.28], [5.71, 6.38, 5.07], [0.86, 1.42, 4.66]], "Ni": [[6.14, 9.96, 2.74], [10.09, 0.49, 5.91], [6.63, 8.98, 5.0], [4.34, 5.38, 0.5], [1.95, 10.91, 9.24], [7.08, 7.62, 6.97], [5.12, 4.05, 6.54], [3.63, 3.12, 10.56], [8.8, 7.13, 1.86], [2.07, 9.52, 7.33], [4.52, 6.75, 9.87], [1.25, 2.63, 11.11], [7.75, 4.25, 10.58], [1.21, 2.18, 2.33], [0.07, 8.14, 7.46], [1.42, 0.59, 6.94], [8.5, 2.03, 10.28], [6.19, 1.54, 6.64], [0.51, 0.19, 11.1], [1.68, 3.8, 4.35], [1.0, 6.06, 4.08], [10.1, 5.79, 3.25], [5.1, 6.24, 7.63], [5.2, 5.77, 2.67], [10.42, 3.12, 3.55], [0.8, 3.95, 8.8], [8.16, 2.35, 2.92], [6.68, 7.58, 2.87], [9.34, 10.93, 10.25], [3.79, 10.43, 2.59], [9.36, 6.61, 7.46], [4.04, 0.61, 9.93], [10.66, 7.24, 5.44], [5.45, 4.5, 9.73], [4.16, 4.12, 4.15]]}}, "density": {"method": "The volume that VASP's r²SCAN gave after the learned potential's quench.", "known_error": "Against 31 measured amorphous metals it was 3% high on average, and its root-mean-square error in a change was 9%.", "g_per_cm3": 9.8}, "resistivity": {"method": "Calculated by the Kubo–Greenwood formula, in r²SCAN without spin, by our plane-wave PAW DFT code, at 500 eV on a shifted 3×3×3 mesh. The formula's delta function is broadened to a half-width of 0.1 eV at 1/e of its height. The conductivity is averaged over the axes. The structure is VASP's relaxed one, with no thermal motion, so the temperature enters only by the Fermi function. Spin–orbit coupling, localisation beyond the cell, and a real sample's impurities, voids and surfaces are left out.", "known_error": "It narrowly missed our bar on 93 measured amorphous metals with under 40% of Mn, Fe and Co. It was about 10% low on average, and the root-mean-square error of the logarithm was 26% (32% among films), against 53% for one constant. By a split made afterwards, the 71 that are based on transition metals give 21% against 28%, with 83% of clearly different pairs in the right order, where our bar is 85%. All ten that measure over 300 µΩ cm came out at 0.4 to 0.7 of that. Only one of the 93 held nitrogen, and none was a boride or phosphide of an early transition metal.", "cautions": ["Some of these results are doubtful; see the notes after them."], "at_300_k_microohm_cm": 114.0, "at_other_broadenings_microohm_cm": {"0.05 eV": 119.0, "0.2 eV": 110.0, "0.4 eV": 107.0}, "notes_on_the_results": {"cautions": ["In this cell, the program found no broadening at which the conductivity is level at 300 K.", "Among the checked alloys that were calculated at 100 to 200 µΩ cm, one constant did as well as this method (22%), so a small difference from another such alloy may not be real."]}}, "density_of_states": {"method": "Our sums over the same levels, in r²SCAN without spin, by our plane-wave PAW DFT code, each broadened by exp(−x²/s²) with s = 0.15 eV, and counting both spins.", "known_error": "It wasn't checked against measurements. A measured Sommerfeld coefficient is larger than the bare one, by the electrons' coupling to vibrations and spins.", "at_the_fermi_level_per_ev_and_atom": 0.87}, "run_times": ["r²SCAN ground state and Kubo–Greenwood sums in our DFT code (100 atoms): 344 s on 16 vCPUs (AMD EPYC)."]}